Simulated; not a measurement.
{"title": "A matched pair for the selective deposition of Ru: Ru(EtCp)₂, with OctSH as the inhibitor, on TiN(100) and on Si₃N₄", "precursor": "Ru(EtCp)₂ [bis(ethylcyclopentadienyl)ruthenium]", "inhibitor": "OctSH [1-octanethiol]", "co-reactant": "H₂ [hydrogen]", "series": ["Selective deposition: Ru(EtCp)₂ [bis(ethylcyclopentadienyl)ruthenium], after each inhibitor, on two surfaces. The first is bare TiN(100), and the second is amorphous Si₃N₄ with 4.3 NH₂ and 4.3 NH per nm²"], "method": "Plane-wave PAW DFT, on periodic slabs. Learned potentials quenched any glass and proposed the poses and paths, and r²SCAN+rVV10 refined the lowest, so it gives the structures, bond lengths and charges. The other functionals' energies are single points on those structures, with hybrids only where the slab has a gap. A lower pose or path may exist, and only a few sorts of first reaction were searched. On a layer those were up to three sorts at what is left of the surface, and one attack on the inhibitor.", "known_errors": "Such calculations failed our test of whether they predict a measured selectivity. A kinetic rule, which we fixed beforehand, turned their energies into a call of growth on one surface, on the other, or with no selectivity. It was right for 22 of 50 published cases (44%), where always saying “no selectivity” is right for 25. Of the 25 selective cases it got 6 and had 3 backwards, and it called 9 of the other 25 selective. Where all the functionals agreed it was right for 19 of 38. On 24 further cases it got 11, as does that same guess. This tests the slabs, the energies and that rule together, and says nothing of any one energy's accuracy. The simpler comparisons of rates that are given here weren't tested themselves, and neither they nor the methods' agreement should be read as a forecast of whether or where a film grows. Each surface is one small, ideal patch, which is taken to stay as it is. A rate is that of the most reactive site that was found, however scarce, so a face with few such sites can seem as reactive as one with many. Steps, grain boundaries, dirt, later reactions, the precursor's decomposition in the gas and the growth of nuclei are left out, so a ratio of first steps' rates isn't a film's selectivity. This method's transition states missed our check against measurements: r²SCAN+rVV10 put 18 of 19, mostly of small molecules on silicon and metals, lower against the gas than experiments do, and was off by 0.38 eV on average (76% of their mean size, or 3.7 decades in a rate at 250 °C), and rev-vdW-DF2 by 0.30 eV (59%). A second check judged r²SCAN+rVV10's mean errors by pass marks that we fixed beforehand. Its measurements are mostly of small molecules, and its desorptions mostly of weakly bound ones, near 200 K. The 55 free-energy barriers to desorption from metals were 22% off, mostly too high, which passes, but is no better than guessing one value for all (rev-vdW-DF2 was 30% off, mostly too low, and misses). Without Au and Ag r²SCAN+rVV10's error is 32%, which would miss. The 31 on bare oxides and graphite were 18% off, which passes (rev-vdW-DF2 was 29% off, and misses). The 20 prefactors of desorption were 1.5 decades off, mostly too high, which only just passes, but is no better than guessing one value for all. The 16 free-energy barriers to a first reaction on metals were 26% off, mostly too low, which misses (rev-vdW-DF2 was 26% off, mostly too low, and misses). The 14 free-energy barriers to a layer's decomposition on metals were 51% off, mostly too high, which misses, and is no better than guessing one value for all (rev-vdW-DF2 was 50% off, and misses). The worst was four times too high, in a perfect layer that left its fragments no free site, and 3 more layers gave no value. The 10 chances that a precursor reacts at a collision were 4.2 decades off, too high in 8, which misses, and is no better than guessing one value for all (rev-vdW-DF2 was 4.0 decades off, too high in 8, and misses). About half of those references are our estimates from the dose that saturates a face, whereas the calculation is for its best site. The 12 chances that H₂ or CH₄ reacts at a collision with a metal were 1.6 decades off, too high in 12, which passes (rev-vdW-DF2 was 1.0 decades off, too high in 10, and passes). The 43 full layers' densities were 27% off, which misses. On metals the outcome was right for 42 of 43 molecules that react on heating, and 18 of 27 that leave whole, which misses. Another 5 of its slowest cases hadn't ended. No rate was checked for a precursor of Mo, Ru or Hf, on a native oxide, or for any precursor on a layer. The Si₃N₄ slab isn't in its lowest form. The values here count from the slab as it was prepared, unless they say otherwise.", "definitions": "Energies are electronic ones, in eV, with no zero-point term. A binding energy, a top and a reaction energy count from the surface and the molecule apart, and are negative where they lie lower. A reaction's top is its highest saddle, or what stands in for one, and its products may lie higher still. Its barrier is that top above the whole molecule's bound state, as it's given. No barrier was searched between that state and the gas or a path's start, so the desorption barrier is taken as the binding's size. A reaction's values are those of the site where its path was followed, and its product may lie lower at another. A table of the fastest reaction's rates takes each method's own fastest at each temperature. But on a layer each reaction's way in from the gas was followed too, and gives the top where it's the harder step. A layer's loss counts from the intact layer, with any co-reactant apart. It's that of one of the better-held molecules, so a weaker one may go sooner, and the last ones later. A method that has no value for it is given r²SCAN+rVV10's in the fates. Those and the uptakes are a freshly dosed layer's, before any co-reactant. A star marks what is bound to the surface, and ·H a molecule or ligand that has taken up a hydrogen.", "rates": {"about": "Rates are by transition-state theory, from each named method's energies on r²SCAN+rVV10's structures, with a value for each temperature. The spread is the range of the methods' logarithms. rev-vdW-DF2 and optB88-vdW are close kin, so their agreement shows little. Gases are ideal, with their translation, rigid rotation, symmetry number and spin. Calculated vibrations are r²SCAN+rVV10's harmonic ones, of the whole molecule and of the surface's light atoms that it engages. A small imaginary one counts as real, and any under 50 cm⁻¹ is raised to that. Estimated vibrations come from a rule of ours, which turns a gas's rigid motions into soft vibrations and is fitted to calculated ones, so their prefactors are only typical ones. On 919 calculated states, most of them outside that fit, it misses the free energy's thermal part by 12% on average (about 13-fold in a rate at 280 °C), and by far more with bulky ligands, so it's shifted to match a like calculated state where there is one. For a bulky precursor that is bonded or reacting on an insulator's layer, that shift instead comes from fits of ours to how tightly its structure is held, made on about 4,000 calculated states. With each face left out in turn, they miss those states' thermal part by 5% on average (about threefold in a rate at 250 °C). They're less sure in the most crowded states, and at a top that is no saddle. On a conductor's layer the same fits are used, and are less sure, since they were made on insulators. They're corrected there by half of their mean miss on the clean face, for that precursor or else for others. Every site is taken to cover 0.2 nm², to match the calculated one, to ignore its neighbours and to trap each molecule that strikes it while it's empty. Desorption follows from that by detailed balance. “At once” marks a constant over kT/h, about 10¹³ s⁻¹, where this theory fails and no spread is given. A reaction's rate is how fast an unreacted site is converted for good, if that were its only reaction. A product can fall back until its by-product leaves, or until a further step uses it up, which is assumed to take a second. Only the time that a site spends unreacted is counted, so a rate can exceed that step's. A layer's group that leaves as a molecule counts as lost only once it's in the gas. An H atom that splits off an arriving molecule on a metal is assumed not to return. The rate includes the wait for a molecule, so it can't exceed the collisions, and methods that all reach that limit may still differ on the barrier. Tunnelling, other conformers and a weakly bound molecule's free gliding are left out, so the spread isn't the whole error. These are single steps on an ideal face, and not rates of growth.", "celsius": [150, 250, 350], "pressures_Pa": {"precursor": 10, "inhibitor": 100, "co-reactant": 100}}, "surfaces": {"TiN(100)": {"is": "bare TiN(100)", "work_function_eV": {"r²SCAN+rVV10": 2.79}}, "Si₃N₄": {"is": "amorphous Si₃N₄ with 4.3 NH₂ and 4.3 NH per nm²", "note": "This is one patch of 1.2 nm² of one glass, whose sites differ from each other and from other patches'. Its top has tetrahedra that share an edge, which may be unusually reactive.", "slab's_band_edges_from_the_vacuum_eV": {"r²SCAN+rVV10": {"highest_filled": -4.53, "lowest_empty": -0.76}, "HSE06-D3(BJ)": {"highest_filled": -5.15, "lowest_empty": -0.75}}}}, "precursor_on_the_clean_surfaces": {"TiN(100)": {"cell": "1.16 nm², 104 atoms before the gas, 3×3 k-points and 510 eV", "doubts": ["Some of these results are doubtful; see the notes after them."], "whole_molecule": {"held_by": "no bond or hydrogen bond, going by distances", "shortest_distances_Å": {"its C to the face's Ti": 2.78}, "bader_charge_of_the_bound_molecule_e": -0.08, "binding_energy_eV": {"r²SCAN+rVV10": -1.09, "rev-vdW-DF2": -0.86, "optB88-vdW": -1.1, "spread": "0.24 eV (22%)"}, "vibrations": "calculated", "desorption": {"log10_prefactor_per_second_at_250_C": 17.9, "log10_rate_constant_per_second": {"r²SCAN+rVV10": [5.9, 8.2, 9.8], "rev-vdW-DF2": [8.6, 10.4, 11.6], "optB88-vdW": [5.8, 8.2, 9.7], "spread": [2.8, 2.2, 1.9]}}}, "fastest_reaction_by_r²SCAN+rVV10_at_250_C": {"equation": "Ru(EtCp)₂ → C₁₄H₁₇Ru* + H*, by C–H scission, on the face's metal atoms", "doubts": ["Some of these results are doubtful; see the notes after them."], "sort": "scission of one of its C–H bonds on the face's metal atoms", "lengths_at_its_top_Å": {"C–H, parting": 2.07}, "bader_charge_of_the_gas's_atoms_at_its_end_e": -1.14, "reaction_energy_eV": {"r²SCAN+rVV10": -0.68, "rev-vdW-DF2": -0.2, "optB88-vdW": -0.58, "spread": "0.48 eV (71%)"}, "vibrations": "calculated", "log10_prefactor_per_second_at_250_C": 13.2, "notes_on_the_results": {"doubts": ["By r²SCAN+rVV10 at 250 °C its H could return within a second, so its rate holds only if that H is carried off.", "On its path the molecule comes near its periodic image, so the values include that contact.", "Its reaction energy is that of a lower form of the product, to which no way was calculated."]}}, "other_reactions": [{"equation": "Ru(EtCp)₂ → C₁₄H₁₇Ru* + H*, by C–H scission, with the H going to the face's N", "doubts": ["Some of these results are doubtful; see the notes after them."], "r²SCAN+rVV10": {"reaction_energy_eV": -0.38}, "notes_on_the_results": {"doubts": ["At 250 °C its product mostly falls back.", "On its path the molecule comes near its periodic image, so the values include that contact."]}}, {"equation": "Ru(EtCp)₂ → Ru(EtCp)* + EtCp*", "r²SCAN+rVV10": {"reaction_energy_eV": -1.98}}], "notes_on_the_results": {"doubts": ["The program warned of the electronic state or energy of the bound molecule (density in vacuum)."]}}, "Si₃N₄": {"cell": "1.16 nm², 105 atoms before the gas, 1×1 k-points and 510 eV", "doubts": ["Some of these results are doubtful; see the notes after them."], "whole_molecule": {"held_by": "no bond or hydrogen bond, going by distances", "shortest_distances_Å": {"its H to the face's Si": 2.65}, "bader_charge_of_the_bound_molecule_e": -0.01, "binding_energy_eV": {"r²SCAN+rVV10": -0.91, "rev-vdW-DF2": -0.8, "optB88-vdW": -1.08, "HSE06-D3(BJ)": -1.05, "ωB97M-V": -1.04, "spread": "0.28 eV (31%)"}, "vibrations": "calculated", "desorption": {"log10_prefactor_per_second_at_250_C": 17.6, "log10_rate_constant_per_second": {"r²SCAN+rVV10": [8.0, 9.8, 11.0], "rev-vdW-DF2": [9.3, 10.9, 12.0], "optB88-vdW": [6.0, 8.2, 9.7], "HSE06-D3(BJ)": [6.3, 8.5, 9.9], "ωB97M-V": [6.5, 8.6, 10.0], "spread": [3.3, 2.7, 2.3]}}}, "fastest_reaction_by_r²SCAN+rVV10_at_250_C": {"equation": "N–H* + Ru(EtCp)₂ → N–Ru(EtCp)* + EtCpH", "doubts": ["Some of these results are doubtful; see the notes after them."], "sort": "exchange of its EtCp with the face's N–H", "lengths_at_its_top_Å": {"N–H, parting": 1.43, "H–C, forming": 1.29, "Ru–N, forming": 2.11}, "reaction_energy_with_the_by_product_in_the_gas_eV": {"r²SCAN+rVV10": 1.74, "rev-vdW-DF2": 1.67, "optB88-vdW": 1.47, "HSE06-D3(BJ)": 1.69, "ωB97M-V": 1.82, "spread": "0.35 eV (20%)"}, "desorption_barrier_of_the_by_product_eV": {"r²SCAN+rVV10": 0.66, "rev-vdW-DF2": 0.56, "optB88-vdW": 0.74, "HSE06-D3(BJ)": 0.54, "ωB97M-V": 0.48, "spread": "0.26 eV (39%)"}, "vibrations": "calculated", "log10_prefactor_per_second_at_250_C": 12.3, "notes_on_the_results": {"doubts": ["A stretch of its way has no located saddle, and a higher one may lie there.", "A path with a saddle 0.18 eV lower was passed over, for its poorer product or its other stages."]}}, "notes_on_the_results": {"doubts": ["The bound molecule comes within 2.7 Å of its periodic image, so its energy includes that contact."]}}}, "inhibitor_on_the_clean_surfaces": {"TiN(100)": {"cell": "1.78 nm², 160 atoms before the gas, 3×3 k-points and 510 eV", "whole_molecule": {"held_by": "1 bond between its S and the face's Ti", "shortest_distances_Å": {"its S to the face's Ti": 2.69}, "bader_charge_of_the_bound_molecule_e": -0.07, "binding_energy_eV": {"r²SCAN+rVV10": -1.51, "rev-vdW-DF2": -1.31, "optB88-vdW": -1.56, "spread": "0.25 eV (17%)"}, "vibrations": "calculated", "desorption": {"log10_prefactor_per_second_at_250_C": 19.5, "log10_rate_constant_per_second": {"r²SCAN+rVV10": [2.2, 5.5, 7.8], "rev-vdW-DF2": [4.6, 7.5, 9.4], "optB88-vdW": [1.6, 5.1, 7.4], "spread": [3.0, 2.4, 2.0]}}}, "fastest_reaction_by_r²SCAN+rVV10_at_250_C": {"equation": "OctSH → C₈H₁₇S* + H*, by S–H scission, with the H going to the face's N", "doubts": ["Some of these results are doubtful; see the notes after them."], "sort": "scission of its S–H bond at the face's N", "lengths_at_its_top_Å": {"S–H, parting": 1.57, "H–N, forming": 1.45}, "bader_charge_of_the_gas's_atoms_at_its_end_e": -0.32, "vibrations": "calculated", "log10_prefactor_per_second_at_250_C": 12.7, "notes_on_the_results": {"doubts": ["By r²SCAN+rVV10 at 250 °C its H could return within a second, so its rate holds only if that H is carried off."]}}, "other_reactions": [{"equation": "OctSH → C₈H₁₇S* + H*, by S–H scission, on the face's metal atoms", "doubts": ["Some of these results are doubtful; see the notes after them."], "notes_on_the_results": {"doubts": ["On its path the molecule comes near its periodic image, so the values include that contact.", "Its reaction energy is that of a lower form of the product, to which no way was calculated."]}}]}, "Si₃N₄": {"cell": "2.33 nm², 210 atoms before the gas, 1×1 k-points and 510 eV", "whole_molecule": {"held_by": "1 hydrogen bond between its H and the face's N and 1 hydrogen bond between its S and the face's H", "shortest_distances_Å": {"its H to the face's N": 2.0, "its S to the face's H": 2.45}, "bader_charge_of_the_bound_molecule_e": -0.05, "binding_energy_eV": {"r²SCAN+rVV10": -1.03, "rev-vdW-DF2": -0.96, "optB88-vdW": -1.23, "HSE06-D3(BJ)": -1.2, "ωB97M-V": -1.08, "spread": "0.27 eV (26%)"}, "vibrations": "calculated", "desorption": {"log10_prefactor_per_second_at_250_C": 19.3, "log10_rate_constant_per_second": {"r²SCAN+rVV10": [8.1, 10.2, 11.7], "rev-vdW-DF2": [9.0, 11.0, 12.3], "optB88-vdW": [5.8, 8.4, 10.1], "HSE06-D3(BJ)": [6.1, 8.7, 10.4], "ωB97M-V": [7.6, 9.8, 11.3], "spread": [3.2, 2.6, 2.2]}}}, "fastest_reaction_by_r²SCAN+rVV10_at_250_C": {"equation": "NH₂* + OctSH → C₈H₁₇S* + NH₃", "sort": "condensation of its S–H with the face's N–H group", "lengths_at_its_top_Å": {"S–H, parting": 2.28, "H–N, forming": 1.03, "Si–S, forming": 2.82}, "reaction_energy_with_the_by_product_in_the_gas_eV": {"r²SCAN+rVV10": -0.42, "rev-vdW-DF2": -0.42, "optB88-vdW": -0.61, "HSE06-D3(BJ)": -0.62, "ωB97M-V": -0.49, "spread": "0.20 eV (48%)"}, "desorption_barrier_of_the_by_product_eV": {"r²SCAN+rVV10": 0.53, "rev-vdW-DF2": 0.5, "optB88-vdW": 0.55, "HSE06-D3(BJ)": 0.54, "ωB97M-V": 0.53, "spread": "0.05 eV (9%)"}, "vibrations": "calculated", "log10_prefactor_per_second_at_250_C": 11.8}, "other_reactions": [{"equation": "OctSH → C₈H₁₇S* + H*, by S–H scission, opening one of the face's Si–N bonds", "notes_on_the_results": {"doubts": ["At 250 °C its product mostly falls back."]}}]}}, "inhibitor_layers": {"TiN(100)": {"form": "a layer of C₈H₁₇S from OctSH, held by S–Ti bonds (OctSH → C₈H₁₇S* + ½ H₂)", "doubts": ["Some of these results are doubtful; see the notes after them."], "molecules_in_the_cell": 10, "molecules_per_nm2": 5.6, "height_Å": 12.3, "bonds_to_the_face": {"S–Ti": {"for_each_molecule": 2.0, "mean_Å": 2.61}}, "share_of_the_face_hidden_from_above": 1.0, "widest_opening_from_above_Å": 0.0, "widest_opening_with_one_missing_Å": 0.5, "energy_of_adding_the_first_eV": {"r²SCAN+rVV10": -1.99, "rev-vdW-DF2": -1.69, "optB88-vdW": -1.97, "spread": "0.30 eV (15%)"}, "loss_by_heat": {"equation": "2 C₈H₁₇S* → C₁₆H₃₄S* + S*", "doubts": ["Some of these results are doubtful; see the notes after them."], "reaction_energy_eV": {"r²SCAN+rVV10": 0.89, "rev-vdW-DF2": 0.84, "optB88-vdW": 0.77, "spread": "0.12 eV (13%)"}, "vibrations": "calculated and estimated", "log10_rate_of_crossing_its_top_per_molecule_per_second": {"r²SCAN+rVV10": [-9.8, -5.4, -2.3], "rev-vdW-DF2": [-8.1, -4.0, -1.2], "optB88-vdW": [-7.1, -3.2, -0.5], "spread": [2.7, 2.2, 1.8]}, "notes_on_the_results": {"doubts": ["By r²SCAN+rVV10 at 250 °C its product mostly falls back, so its rate of crossing is an upper limit on its decomposing by this path.", "A stretch of its way has no located saddle, and a higher one may lie there.", "Bonds other than its own changed too, and the energies include that.", "In 2 C₈H₁₇S* → C₁₆H₃₄S* + S* nothing was followed to the gas. Its products lie where the path ended, which may be far above their lowest places. So the molecule may decompose nearly as fast as it crosses that top."]}}, "loss_by_H₂": {"equation": "C₈H₁₇S* + H₂ → OctSH + H*", "doubts": ["Some of these results are doubtful; see the notes after them."], "note": "In r²SCAN+rVV10 its top is crossed far faster than this, and the rate is set by the escape of what leaves.", "reaction_energy_with_the_by_product_adsorbed_eV": {"r²SCAN+rVV10": 0.95, "rev-vdW-DF2": 1.01, "optB88-vdW": 0.99, "spread": "0.06 eV (6%)"}, "reaction_energy_with_the_by_product_in_the_gas_eV": {"r²SCAN+rVV10": 2.53, "rev-vdW-DF2": 2.3, "optB88-vdW": 2.72, "spread": "0.42 eV (17%)"}, "the_same_with_the_product_settled_to_a_lower_form_which_the_rates_do_not_use_eV": {"r²SCAN+rVV10": 2.25, "rev-vdW-DF2": 2.03, "optB88-vdW": 2.44, "spread": "0.41 eV (18%)"}, "vibrations": "calculated", "notes_on_the_results": {"doubts": ["A stretch of its way has no located saddle, and a higher one may lie there.", "This is of H₂'s binding. No bound state of the whole molecule was found."]}}, "notes_on_the_results": {"doubts": ["One more molecule wasn't tried, as the search stops at 20 molecules or 440 atoms, so the layer may not be full."]}}, "Si₃N₄": {"form": "a layer of C₈H₁₇S from OctSH, held by S–Si bonds, in place of some of the face's NH₂ (OctSH + NH₂* → C₈H₁₇S* + NH₃)", "molecules_in_the_cell": 4, "molecules_per_nm2": 3.4, "height_Å": 8.1, "bonds_to_the_face": {"S–Si": {"for_each_molecule": 1.0, "mean_Å": 2.15}}, "share_of_the_face_hidden_from_above": 0.98, "widest_opening_from_above_Å": 0.9, "widest_opening_with_one_missing_Å": 1.9, "face's_protons_left_in_the_cell": {"N–H": 7}, "energy_of_adding_the_first_eV": {"r²SCAN+rVV10": -0.71, "rev-vdW-DF2": -0.7, "optB88-vdW": -0.92, "HSE06-D3(BJ)": -0.94, "ωB97M-V": -0.79, "spread": "0.24 eV (34%)"}, "notes_on_the_results": {"doubts": ["By r²SCAN+rVV10 this form wouldn't be taken up in 100 s at 100 Pa and then stay for a second, between 100 and 300 °C, so the layer may not form."]}}}, "precursor_on_a_full_layer": {"TiN(100)": {"cell": "1.78 nm², with 420 atoms in the slab and its layer, 2×2 k-points and a cutoff of 510 eV", "not_searched": ["The clean face's reaction Ru(EtCp)₂ → Ru(EtCp)* + EtCp* wasn't searched here.", "The clean face's reaction Ru(EtCp)₂ → C₁₄H₁₇Ru* + H*, by C–H scission, with the H going to the face's N wasn't searched here."], "whole_molecule": {"held_by": "no bond or hydrogen bond, going by distances", "shortest_distances_Å": {"its H to an inhibitor's C": 2.62}, "height_of_its_Ru_above_the_undisturbed_layer's_highest_heavy_atom_Å": 4.4, "bader_charge_of_the_bound_molecule_e": 0.0, "binding_energy_eV": {"r²SCAN+rVV10": -0.48, "rev-vdW-DF2": -0.43, "optB88-vdW": -0.66, "spread": "0.23 eV (48%)"}, "vibrations": "estimated", "desorption": {"log10_rate_constant_per_second": {"r²SCAN+rVV10": ["at once", "at once", "at once"], "rev-vdW-DF2": ["at once", "at once", "at once"], "optB88-vdW": [11.7, 13.0, "at once"]}}}}, "Si₃N₄": "It wasn't calculated, since this layer isn't shown to stay at any of these temperatures, by any of the methods."}, "precursor_on_a_layer_with_one_molecule_missing": {"TiN(100)": {"cell": "1.78 nm², with 394 atoms in the slab and its layer, 2×2 k-points and a cutoff of 510 eV", "not_searched": ["The clean face's reaction Ru(EtCp)₂ → Ru(EtCp)* + EtCp* wasn't searched here.", "The clean face's reaction Ru(EtCp)₂ → C₁₄H₁₇Ru* + H*, by C–H scission, with the H going to the face's N wasn't searched here."], "whole_molecule": {"held_by": "no bond or hydrogen bond, going by distances", "shortest_distances_Å": {"its C to an inhibitor's H": 2.55}, "height_of_its_Ru_above_the_undisturbed_layer's_highest_heavy_atom_Å": 2.5, "bader_charge_of_the_bound_molecule_e": 0.01, "binding_energy_eV": {"r²SCAN+rVV10": -0.57, "rev-vdW-DF2": -0.52, "optB88-vdW": -0.79, "spread": "0.27 eV (47%)"}, "vibrations": "estimated", "desorption": {"log10_rate_constant_per_second": {"r²SCAN+rVV10": [12.8, "at once", "at once"], "rev-vdW-DF2": ["at once", "at once", "at once"], "optB88-vdW": [10.1, 11.7, 12.7]}}}, "notes_on_the_results": {"doubts": ["The search met a form of the layer that lies 0.18 eV below the one that it was given, and its energies count from that."]}}, "Si₃N₄": "It wasn't calculated, since this layer isn't shown to stay at any of these temperatures, by any of the methods."}, "comparison": {"about": "These are calculated steps on ideal slabs, and no forecast of whether or where a film grows, even where the methods agree. A rule that we built on such steps called 22 of 50 published cases of selective deposition rightly (44%), where always saying “no selectivity” gets 25. What follows comes from the same states as the rates above. The precursor's uptake is how often an empty site gains it for at least a second. Where the bound molecule stays that long, every collision is assumed to count, less any that a calculated saddle before that state turns back. Otherwise it's the collisions times the chance of its likeliest reaction that leaves its central atom there. It has a range where a product can fall back or carry that atom off, or where the whole molecule, if it ignored its neighbours, would fill most sites but leaves within a second, as the further step that uses that state up takes a second or no time. Where r²SCAN+rVV10 has a by-product leave within that second, its calculated exit is the further step, and gives no range. By our own criterion the inhibitor stays where a lone molecule takes the layer's form within 100 s at 100 Pa, and then can't return to the gas within a second. A form that loses an H to a metal, or an acidic one to a bare metallic nitride's N or a metal's adsorbed O (whose hop to the metal is assumed), stays instead unless it's over 0.2 eV uphill in free energy, with that H adsorbed or gone as H₂ at 0.1 Pa, and always where we lack the H's energy. The layer is then taken to be complete, unless heat removes one of its molecules, or takes one over the top of a scission on a metal (other than a β hydrogen's), within a second, which may only thin it, and the precursor then has no rate. Nor has it where a form that wouldn't last crosses such a top, or loses one of two fragments other than H, sooner than it returns to the gas. Otherwise, where no form stays the surface is taken to be clean, though a few molecules may still break there, and where only another form does, whose layer wasn't calculated, the precursor has no rate. A layer is full by our own cut-off on what a further molecule gains, and a missing molecule's site is as it was before the inhibitor came. Further bonds, cross-links and reactions of a molecule's leftover ligands are left out, and only a few sorts of loss were searched. A form that has given off a by-product is assumed not to return, though on a hydroxylated oxide it might, by taking a neighbouring OH's proton.", "the_inhibitor's_fate": {"TiN(100)": {"r²SCAN+rVV10": ["stays", "stays", "stays"], "rev-vdW-DF2": ["stays", "stays", "stays"], "optB88-vdW": ["stays", "stays", "stays"]}, "Si₃N₄": {"r²SCAN+rVV10": ["reacts too slowly to stay", "reacts too slowly to stay", "reacts too slowly to stay"], "rev-vdW-DF2": ["reacts too slowly to stay", "reacts too slowly to stay", "reacts too slowly to stay"], "optB88-vdW": ["reacts too slowly to stay", "reacts too slowly to stay", "reacts too slowly to stay"], "HSE06-D3(BJ)": ["reacts too slowly to stay", "reacts too slowly to stay", "reacts too slowly to stay"], "ωB97M-V": ["reacts too slowly to stay", "reacts too slowly to stay", "reacts too slowly to stay"]}}, "log10_of_the_precursor's_uptake_on_TiN(100)_over_that_on_Si₃N₄": {"without the inhibitor": {"r²SCAN+rVV10": ["16.6 to 21.8", "13.5 to 17.7", "11.4 to 15.0"], "rev-vdW-DF2": ["14.8 to 18.7", "12.1 to 15.2", "10.2 to 12.9"], "optB88-vdW": ["14.2 to 17.1", "11.6 to 13.9", "9.8 to 11.8"], "spread": [4.7, 3.8, 3.2]}}, "at_250_C": {"the inhibitor": "By r²SCAN+rVV10, on TiN(100) the inhibitor stays, and on Si₃N₄ it reacts too slowly to stay. On TiN(100) the layer's form lasts only if the H that it loses is carried off. On Si₃N₄ the inhibitor would react in about 10^4.3 s, so a longer dose or a slightly lower barrier would leave some of it.", "without the inhibitor": "By r²SCAN+rVV10, on TiN(100) the precursor is taken up by reacting (Ru(EtCp)₂ → C₁₄H₁₇Ru* + H*, by C–H scission, on the face's metal atoms), at about 10^-3 s⁻¹, or at about 10^1 s⁻¹ if the product of another path (Ru(EtCp)₂ → C₁₄H₁₇Ru* + H*, by C–H scission, with the H going to the face's N), which can fall back, is used up at once. On TiN(100) that holds only if the H that it loses doesn't return. On Si₃N₄ the precursor is taken up by reacting (N–H* + Ru(EtCp)₂ → N–Ru(EtCp)* + EtCpH), at under 10^-10 s⁻¹. On Si₃N₄ part of that reaction's way has no calculated top, so the rate may be too high. On Si₃N₄ that reaction may have an easier way than the one that is given, so the rate may be too low. Its calculated uptake is at least tenfold faster on TiN(100) by all 3 methods."}}, "run_times": {"about": "Measured hours of all the calculations that this pair draws on, most of which other records share. A card is a GPU.", "programs": ["dft", "dft", "PET-MAD-S 1.6.0", "dft-python", "simple-dftd3 1.7"], "r²SCAN+rVV10": {"core_hours": 4125.14, "card_hours": 0.33}, "rev-vdW-DF2": {"core_hours": 341.48}, "optB88-vdW": {"core_hours": 339.28}, "HSE06-D3(BJ)": {"core_hours": 49.68, "card_hours": 0.03}, "ωB97M-V": {"core_hours": 127.12, "card_hours": 0.07}, "searches, and other runs": {"core_hours": 1597.79, "card_hours": 0.32}}}